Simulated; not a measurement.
{"series": "Capture at the levels of v_O–H_i in monoclinic HfO₂", "what_changes": "the charge", "about": "These values are gathered from the members' own records, and the series may have further members that aren't given here. A pair of members is compared in the methods that have both. The methods disagree on it if two put it in opposite orders, each by more than any stated margin, and it's otherwise too close to tell if one is within that margin. Signs are counted likewise. A percentage is null where the mean size is within the margin. Agreement between methods doesn't show that they're right.", "quantities": [{"quantity": "the level above the valence band, in eV", "methods_and_checks": ["DFT, in supercells of 120 to 224 sites, with the screened hybrid HSE06, r²SCAN with 1/ε∞ of exact exchange (DD-r²SCAN), the middle-range hybrid HISS and plain r²SCAN. Each has its own band edges and its own curves, along the line between the two charges' minima. A small v is a vacancy. HSE06's levels passed their lab check, missing 55 measured ones, mostly in Si, Ge and GaN, by 0.13 eV on average (10% of the gap), while HISS's and r²SCAN's failed it. HSE06's differences within a host missed by 0.14 eV, nearly their own mean size, its only three in oxides were about 0.4 eV too shallow, and no gate oxide or silicon nitride was checked."], "members": [{"member": "(+3/+2)", "note": "It lies on site 2 of O's 2 kinds (3 Hf at a mean 2.08 Å in the crystal). +2 is never the stable charge. Its own record has further notes.", "HSE06": 3.54, "DD-r²SCAN": 3.95, "HISS": 4.14, "r²SCAN": 2.74}, {"member": "(+1/0)", "note": "It lies on site 2 of O's 2 kinds (3 Hf at a mean 2.08 Å in the crystal). 0 is never the stable charge.", "HSE06": 5.29, "DD-r²SCAN": 5.79, "HISS": 6.03, "r²SCAN": 4.44}, {"member": "(-1/-2)", "note": "It lies on site 1 of O's 2 kinds (4 Hf at a mean 2.20 Å in the crystal).", "HSE06": 5.45, "DD-r²SCAN": 5.93, "HISS": 6.18, "r²SCAN": 4.58}], "agreement": {"margin": 0.03, "all methods": {"on_each_member's_sign": {"disagree": 0}, "on_each_pair's_order": {"disagree": 0}}, "DD-r²SCAN against HSE06": {"on_each_member's_sign": {"disagree": 0}, "on_each_pair's_order": {"disagree": 0}, "mean_difference": 0.463, "mean_absolute_difference_as_percent_of_the_mean_size": 9.7, "mean_absolute_difference_in_changes_between_members_as_percent_of_their_mean_size": 4.7}, "HISS against HSE06": {"on_each_member's_sign": {"disagree": 0}, "on_each_pair's_order": {"disagree": 0}, "mean_difference": 0.69, "mean_absolute_difference_as_percent_of_the_mean_size": 14.5, "mean_absolute_difference_in_changes_between_members_as_percent_of_their_mean_size": 7.3}, "r²SCAN against HSE06": {"on_each_member's_sign": {"disagree": 0}, "on_each_pair's_order": {"disagree": 0}, "mean_difference": -0.84, "mean_absolute_difference_as_percent_of_the_mean_size": 17.6, "mean_absolute_difference_in_changes_between_members_as_percent_of_their_mean_size": 3.7}}}, {"quantity": "the mean of the two charges' relaxation energies, in eV", "methods_and_checks": ["DFT, in supercells of 120 to 224 sites, with the screened hybrid HSE06, r²SCAN with 1/ε∞ of exact exchange (DD-r²SCAN), the middle-range hybrid HISS and plain r²SCAN. Each has its own band edges and its own curves, along the line between the two charges' minima. A small v is a vacancy. These missed their lab check: 20 in HSE06, mostly in GaN, were too large by 0.17 eV on average (53% of their mean), as an offset and not a factor, though changes within a host were good to 28%."], "members": [{"member": "(+3/+2)", "note": "It lies on site 2 of O's 2 kinds (3 Hf at a mean 2.08 Å in the crystal). +2 is never the stable charge. Its own record has further notes.", "HSE06": 1.27, "DD-r²SCAN": 1.31, "HISS": 1.35, "r²SCAN": 1.19}, {"member": "(+1/0)", "note": "It lies on site 2 of O's 2 kinds (3 Hf at a mean 2.08 Å in the crystal). 0 is never the stable charge. HSE06's, DD-r²SCAN's, HISS's and r²SCAN's rest on an extended curve.", "HSE06": 0.86, "DD-r²SCAN": 0.94, "HISS": 0.95, "r²SCAN": 0.76}, {"member": "(-1/-2)", "note": "It lies on site 1 of O's 2 kinds (4 Hf at a mean 2.20 Å in the crystal). HSE06's and r²SCAN's rest on an extended curve.", "HSE06": 0.74, "DD-r²SCAN": 0.78, "HISS": 0.81, "r²SCAN": 0.66}], "agreement": {"margin": 0.03, "all methods": {"on_each_member's_sign": {"disagree": 0}, "on_each_pair's_order": {"disagree": 0}}, "DD-r²SCAN against HSE06": {"on_each_member's_sign": {"disagree": 0}, "on_each_pair's_order": {"disagree": 0}, "mean_difference": 0.0533, "mean_absolute_difference_as_percent_of_the_mean_size": 5.6, "mean_absolute_difference_in_changes_between_members_as_percent_of_their_mean_size": 7.5}, "HISS against HSE06": {"on_each_member's_sign": {"disagree": 0}, "on_each_pair's_order": {"disagree": 0}, "mean_difference": 0.08, "mean_absolute_difference_as_percent_of_the_mean_size": 8.4, "mean_absolute_difference_in_changes_between_members_as_percent_of_their_mean_size": 3.8}, "r²SCAN against HSE06": {"on_each_member's_sign": {"disagree": 0}, "on_each_pair's_order": {"disagree": 0}, "mean_difference": -0.0867, "mean_absolute_difference_as_percent_of_the_mean_size": 9.1, "mean_absolute_difference_in_changes_between_members_as_percent_of_their_mean_size": 3.8}}}, {"quantity": "the classical barrier to capturing an electron, in eV, where the level is in the gap and the curves give one under 2.5", "methods_and_checks": ["DFT, in supercells of 120 to 224 sites, with the screened hybrid HSE06, r²SCAN with 1/ε∞ of exact exchange (DD-r²SCAN), the middle-range hybrid HISS and plain r²SCAN. Each has its own band edges and its own curves, along the line between the two charges' minima. A small v is a vacancy. These missed their lab check: half of 16 in HSE06 were 0.12 to 2.3 eV where the measured activation energy is under 0.09, so a high one doesn't show that the real capture is slow."], "members": [{"member": "(+3/+2)", "note": "It lies on site 2 of O's 2 kinds (3 Hf at a mean 2.08 Å in the crystal). +2 is never the stable charge. Its own record has further notes. DD-r²SCAN's, HISS's and r²SCAN's rest on an extended curve."}, {"member": "(+1/0)", "note": "It lies on site 2 of O's 2 kinds (3 Hf at a mean 2.08 Å in the crystal). 0 is never the stable charge. HSE06's, DD-r²SCAN's, HISS's and r²SCAN's rest on an extended curve.", "HSE06": 0.04, "DD-r²SCAN": 0.0, "HISS": 0.03}, {"member": "(-1/-2)", "note": "It lies on site 1 of O's 2 kinds (4 Hf at a mean 2.20 Å in the crystal). r²SCAN's rests on an extended curve.", "HSE06": 0.07, "DD-r²SCAN": 0.0, "HISS": 0.05}]}]}